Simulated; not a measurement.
{"formula": "Ba2CaPo3", "space_group": "P-3m1", "property": "Bader charges", "method": {"name": "r²SCAN+rVV10, with Bader's analysis of the density", "program": "our DFT code", "known_error": "In our tests on over 100 crystals, our DFT code's and VASP's mean charges of an element differed by 0.01 e in the median, and by about 0.3 e at most, in perchlorates, where our DFT code's match a calculation with all the electrons."}, "notes": ["Sites are numbered by element in the order of the structure's list, and are given only where an element's atoms differ by 0.05 e or more.", "A Bader charge is not an oxidation state: in a salt it's usually smaller, and in an alloy it also counts how the atoms share the space.", "Our own script averages the atoms' charges, and gives any maximum of the density on a bond between two like atoms of a non-metal or metalloid to those atoms.", "The values leave out spin–orbit coupling.", "The remaining notes are on the crystal's structure and ground state.", "Nearly all the compounds of Po from which the hull is built are copies of like elements' compounds, so a missing competing phase is likelier than usual.", "Without spin–orbit coupling, the gap in r²SCAN+rVV10 of a compound of Pb, Bi or Po can be far wider than the real one, as it is in PbTe and Bi₂Te₃.", "With spin–orbit coupling a gap in r²SCAN+rVV10 is usually too narrow, so it needn't be nearer the real one than the gap without."], "values": {"mean_charges_e": {"Ba": 1.37, "Ca": 1.47, "Po": -1.4}, "charges_of_unlike_sites_e": {"Po1": -1.37, "Po2": -1.42}, "mean_basin_volumes_Å3": {"Ba": 30.0, "Ca": 16.1, "Po": 57.9}}, "structure": {"cell": {"a": 4.898, "c": 12.031}, "sites": [["Ba", "2d", "1/3", "2/3", 0.3231], ["Ca", "1a", 0, 0, 0], ["Po", "1b", 0, 0, 0.5], ["Po", "2d", "1/3", "2/3", 0.8547]], "relaxed_in": "r²SCAN+rVV10", "starting_structure": "a guess, made by putting other elements into another crystal's structure, with its cell estimated from like compounds, by learned potentials and a fit to DFT's volumes"}, "ground_state": {"method": "r²SCAN+rVV10", "program": "our DFT code", "energy_above_hull_meV_per_atom": 19, "magnetic_order": "none"}, "run_times": {"this_property": ["Our DFT code, r²SCAN+rVV10 single point with Bader charges (6 atoms, 144 k-points): 8 s on 4 vCPUs (AMD EPYC)."]}}